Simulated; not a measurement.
{"formula": "Ca5AgO6", "space_group": "C2/m", "property": "band gap", "method": {"name": "HSE06, without phonons or spin–orbit coupling", "program": "dft", "known_error": "We have no test on such magnets, and in our tests on 44 magnetic insulators of 3d metals HSE06 missed the measured gap by 0.7 eV on average."}, "notes": ["Whether the gap is direct is judged in the zone of the magnetic cell, which is twice as large as the crystal's primitive cell and folds its bands.", "The remaining notes are on the crystal's structure and ground state.", "r²SCAN can choose the wrong magnetic order, or give one to a crystal that really has none."], "values": {"band_gap_eV": 1.65, "gap_type": "indirect", "least_direct_gap_eV": 1.69, "sizes_of_the_largest_moments_within_atomic_spheres_μB": {"Ag": 0.41, "O": 0.16}}, "structure": {"cell": {"a": 5.944, "b": 9.978, "c": 5.945, "beta": 112.01}, "sites": [["Ag", "2a", 0, 0, 0], ["Ca", "2d", 0, 0.5, 0.5], ["Ca", "4g", 0, 0.3359, 0], ["Ca", "4h", 0, 0.1619, 0.5], ["O", "4i", 0.2662, 0, 0.7306], ["O", "8j", 0.2445, 0.1669, 0.2465]], "relaxed_in": "r²SCAN", "starting_structure": "a calculated one from the Alexandria database"}, "ground_state": {"method": "r²SCAN", "program": "dft", "energy_above_hull_meV_per_atom": 40, "band_gap_eV": 0.62, "magnetic_order": "antiferromagnetic"}, "run_times": {"this_property": ["HSE06 single point with band energies (24 atoms, 30 k-points, bands at 8 k-points, spin-polarised): 85 s on 16 vCPUs (AMD EPYC)."]}}